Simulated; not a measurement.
{"material": "amorphous Si₅₄C₄₆ at 2.253 g/cm³", "nominal_atomic_percent": {"C": 46.0, "Si": 54.0}, "how_its_cells_were_made": "Learned potentials (NEPs) cooled 6 melts of about 100 atoms (starting temperature 3300 to 3800 K) at 29 to 470 K/ps, at the stated density. Of several coolings of each, the amorphous one of lowest energy was annealed by the learned potential PET-MAD. The amorphous ones were 6 from the NEP fitted to PBEsol. VASP, in r²SCAN+rVV10 without spin, then relaxed each glass's atoms at 0 K. Springs hindered gas molecules from forming while it was hot. The density is an input. So fast a quench leaves far more dangling bonds than a real film has, and the composition may really crystallise or unmix.", "remarks": ["Some of these results are doubtful; see the notes after them."], "cells": 4, "density": {"method": "It's an input.", "g_per_cm3": 2.25}, "pressure": {"method": "The static pressure at that density, in r²SCAN+rVV10 by our DFT code.", "known_error": "It was within 1.5 GPa of VASP's in 19 films. It depends on the quench, and isn't a prediction of a deposited film's stress.", "gpa": -7.8}, "thermal_conductivity": {"method": "Calculated by the harmonic theory of Allen and Feldman, in r²SCAN+rVV10 without spin, by our plane-wave PAW DFT code. That relaxed each cell's atoms again at its volume, to 0.003 eV/Å, and found its force constants by perturbation theory, at 500 eV and the k-point (¼, ¼, ¼). They were interpolated to 4×4×4 wavevectors. The long-ranged forces of the Born charges are left out in every cell, where the filled and empty levels at that k-point, which may be a defect's, lie within 0.5 eV, and the levels there are smeared by 0.05 eV. A mode's diffusivity sums its couplings to the others by the heat flux, and we gave that sum's delta function a Gaussian's standard deviation of 1.5 to 1.6 meV, which is four spacings of the lower half of the modes. The modes have Bose–Einstein statistics, and the structure is frozen at every temperature. Anharmonicity, the long free paths of sound waves, any electrons' heat and a film's interfaces are left out.", "known_error": "It failed its check, and can read far too low. For 17 films of silicon nitride, silicon and carbon at room temperature, it gave a median 0.7 of the measured value, and 0.4 to 1.0 for eight in ten. It told them apart no better than one constant does. Hydrogenated silicon came out at a third of the measured value, and a bulk diamond-like carbon at under a tenth. Three carbon films read 0.8 to 1.5 at room temperature, and 0.4 to 0.9 at 100 K.", "numerical_tests": "In tests on ten networks' cells, more k-points moved the value at 300 K by 1% or less, and the Born charges' forces by up to 3%. Twice the atoms raised silicon's by 11%. VASP's force constants, with our own sum, agreed within about 1% in one cell.", "cautions": ["Some of these results are doubtful; see the notes after them."], "at_300_k_w_per_m_k": 0.896, "its_standard_error_over_the_cells": 0.006, "by_cell_at_300_k_w_per_m_k": {"1": 0.902, "2": 0.884, "3": 0.887, "4": 0.911}, "thermal_diffusivity_at_300_k_mm2_per_s": 0.518, "by_temperature_w_per_m_k": {"100 K": 0.392, "150 K": 0.6, "200 K": 0.74, "250 K": 0.833, "300 K": 0.896, "400 K": 0.972, "500 K": 1.01, "600 K": 1.04}, "notes_on_the_results": {"cautions": ["In every cell, halving or doubling the Gaussian changes the value at 100 K by 15 to 19%."]}}, "minimum_thermal_conductivity": {"method": "Cahill and Pohl's formula, for comparison, with the speeds of sound from Voigt's averages of VASP's r²SCAN+rVV10 elastic constants. For those a learned potential proposed how the ions follow a strain.", "known_error": "For 17 films, the value at 300 K was a median 0.75 of the measured one, and 0.55 to 1.5 for eight in ten. It told them apart no better than one constant does.", "longitudinal_and_transverse_speeds_km_per_s": [8.65, 5.55], "at_300_k_w_per_m_k": 1.3, "at_high_temperature_w_per_m_k": 1.8}, "thermodynamics": {"method": "Our harmonic sums over the same r²SCAN+rVV10 modes of our DFT code, at constant volume.", "known_error": "They weren't checked against measurements. They leave out anharmonicity, expansion, the glass transition and the configurational entropy.", "heat_capacity_j_per_g_k": {"100 K": 0.202, "150 K": 0.378, "200 K": 0.535, "250 K": 0.665, "300 K": 0.768, "400 K": 0.91, "500 K": 0.997, "600 K": 1.05}, "vibrational_entropy_at_300_k_j_per_k_and_mole_of_atoms": 12.5, "zero_point_energy_mev_per_atom": 92.5}, "vibrations": {"method": "Our sums over the same harmonic r²SCAN+rVV10 modes and Allen–Feldman diffusivities of our DFT code, with the cells pooled. A participation ratio is 1 where all atoms share a mode's energy equally.", "known_error": "They weren't checked against measurements. In four cells of various glasses, VASP's wavenumbers agreed within about 5 cm⁻¹ (root mean square). So small a cell describes the lowest band poorly, and overstates a localised mode's participation ratio.", "columns": ["per cent of the modes", "their mean diffusivity in mm²/s", "per cent of the conductivity at 300 K", "their mean participation ratio at Γ"], "by_wavenumber_per_cm": {"0 to 100": [1.3, 2.697, 10.4, 0.08], "100 to 200": [8.5, 0.929, 23.0, 0.3], "200 to 300": [15.9, 0.646, 27.6, 0.42], "300 to 400": [16.3, 0.56, 22.2, 0.42], "400 to 500": [11.8, 0.402, 10.0, 0.39], "500 to 600": [10.9, 0.179, 3.5, 0.28], "600 to 700": [11.1, 0.097, 1.5, 0.17], "700 to 800": [10.8, 0.099, 1.2, 0.17], "800 to 900": [7.9, 0.075, 0.5, 0.11], "900 to 1000": [4.2, 0.037, 0.1, 0.05], "1000 to 1100": [0.8, 0.004, 0.0, 0.02], "1100 to 1200": [0.2, 0.0, 0.0, 0.01], "1300 to 1400": [0.1, 0.0, 0.0, 0.02], "1400 to 1500": [0.1, 0.0, 0.0, 0.02]}}, "notes_on_the_results": {"remarks": ["At this density 2 of the 6 melts ended with a large hole, or with no network that runs through the cell in all three directions, and are left out.", "The cells that count have small voids, as 5% of their volume lies over 2.5 Å from any atom."]}, "run_times": ["r²SCAN+rVV10 relaxation, perturbation theory and Allen–Feldman sums in our DFT code, 4 runs (100 atoms): 524 to 606 s each on 16 vCPUs (AMD EPYC)."]}